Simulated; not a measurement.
{"fragment": "CH2C(N)CH2O", "formula": "C3H4NO", "face": "Cu(111)", "about": "Part of a network of reactions for the thermal atomic layer deposition of Cu on itself. The slab was cut from the crystal at rev-vdW-DF2's lattice (a = 3.608 Å), and is 6.2 Å thick, with its lowest 50% of atoms held. In rev-vdW-DF2's tests of this slab with Cl, CO and an adatom, a finer k-mesh than the energies' moved an energy of adsorption by up to 0.02 eV (1.4%), a wider cell (where the site was the same) by 0.03 eV (2.2%), and more held layers by 0.04 eV (3.0%), where the percentages are of those energies' mean size.", "method": "Plane-wave PAW DFT. rev-vdW-DF2 made the structures and vibrations, from starts that learned potentials proposed, and r²SCAN+rVV10, optB88-vdW and RPBE are single points on those structures. optB88-vdW is close kin to rev-vdW-DF2, so their agreement shows little, and RPBE has no dispersion, so it binds large fragments too weakly. A star marks what is adsorbed. Each fragment is alone in its cell on a clean face, where a film that grows is crowded and rough. Energies are electronic, with no zero-point energy unless they say so. The slab is Cu64, with its lowest 32 atoms held, in a cell of 0.90 nm² by 22.5 Å, with a dipole correction. Its k-mesh is 2×2 shifted for structures and 4×4 shifted for energies, which are extrapolated from a Gaussian smearing of 0.2 eV. Each energy had a search for lower electronic states. rev-vdW-DF2's also tested for a magnet, and the other methods have spin only where it found one. Free molecules and solids were relaxed in rev-vdW-DF2 too, in cells and meshes of their own, and each method has one cutoff for them and the slab. Atoms count as bonded within 1.22 times the sum of their covalent radii plus 0.1 Å, and hollows of different stacking aren't told apart. Wavenumbers are with the slab held still, so by the reduced mass the stretch of a bond to one of its atoms is too low, by up to about half where that atom is much the lighter.", "search": "The learned potential PET-MAD relaxed 112 starts, which were made by docking it at random sites. It then tried 96 changes to the lowest. Another learned potential relaxed 144 more starts. DFT relaxed 5 of the proposed structures.", "known_errors": ["Against 9 binding energies of H, O and small molecules on Ru, Rh and Ir, derived from measurements, the mean absolute error was 0.33 eV (29% of the mean size) in rev-vdW-DF2, 0.49 (43%) in r²SCAN+rVV10, 0.33 (29%) in optB88-vdW and 0.29 (25%) in RPBE. In rev-vdW-DF2, all of them were too strong. RPBE's error is mostly that of NH₃ and two alkanes, which it binds too weakly or not at all. In rev-vdW-DF2, 7 differences between them of over 0.2 eV (0.61 on average) were 25% off, and 100% had the right sign. So rev-vdW-DF2 missed our pass mark (0.2 eV and 25%, with differences under 50% off and 85% right in sign). Trends between faces are barely tested. No measured case had a halogen, a precursor or a large ligand, or was on Mo or a compound.", "A random 75 early fragments were searched again, about three times as hard and from another seed. In rev-vdW-DF2 that found a state over 0.1 eV lower (3% of a mean formation energy) in 6 of them, by at most 0.8 eV. The larger ones among them had had about 50 to 65 starts on PET-MAD, where later ones have 112."], "first_starts_that_became_something_else_on_PET-MAD": {"CH2C(N)CHO* + H*": 14, "cyclo[C(N)CH2OCH2]*": 3, "CH2CN* + HCHO*": 2, "cyclo[C(CH2)CH2ON]*": 1, "others": 1}, "formation_energy_eV": {"reaction": "3 CH4(g) + NH3(g) + H2O(g) → CH2C(N)CH2O* + 6.5 H2(g)", "rev-vdW-DF2": 4.83, "r²SCAN+rVV10": 4.89, "optB88-vdW": 4.71, "RPBE": 6.73, "range": "2.02 eV, 38% of their mean size (0.18 eV without RPBE)", "signs": "agree"}, "in_rev-vdW-DF2": {"bonded": "C to 1 Cu (×2); N to 3 Cu; O to 2 Cu", "bonds_to_the_slab_Å": {"C1–Cu(s)": [2.18], "C4–Cu(s)": [2.18], "N5–Cu(s)": [1.92, 1.94, 2.08], "O9–Cu(s)": [2.0, 2.0]}, "own_bonds_Å": {"C1–H2": 1.1, "C1–H3": 1.09, "C1–C4": 1.44, "C4–N5": 1.34, "C4–C6": 1.54, "C6–H7": 1.1, "C6–H8": 1.11, "C6–O9": 1.43}, "bader_charge_e": -1.31, "bader_charges_e": {"C1": -0.19, "H2": 0.05, "H3": 0.03, "C4": 0.45, "N5": -1.16, "C6": 0.52, "H7": 0.01, "H8": 0.03, "O9": -1.05}, "work_function_eV": {"clean": 5.02, "with_it": 4.52}, "d_band_centre_of_the_bonded_atoms_when_clean_eV": -2.44, "largest_move_of_a_slab_atom_Å": 0.18, "wavenumbers_cm-1": "80 147 197 243 280 292 310 373 430 521 587 642 815 842 943 961 1031 1178 1212 1290 1355 1399 1420 2903 2955 2974 3080", "poses_and_their_eV_above_it_on_the_structures_mesh": [["C to 1 Cu (×2); N to 3 Cu; O to 2 Cu", 0.0], ["C to 1 Cu (×2); N to 3 Cu; O to 2 Cu", 0.03], ["C to 1 Cu (×2); N to 3 Cu; O to 2 Cu", 0.19]], "structure_Å": "C1 0.00 0.00 2.15; H2 -1.06 0.24 2.33; H3 0.70 0.58 2.76; C4 0.29 -1.40 1.96; N5 -0.52 -2.19 1.24; C6 1.58 -2.00 2.54; H7 2.10 -1.23 3.13; H8 1.29 -2.83 3.22; O9 2.47 -2.49 1.55; Cu(s) -0.45 0.77 0.16; Cu(s) 0.80 -1.40 -0.16; Cu(s) -0.49 -3.76 0.14; Cu(s) -1.87 -1.47 0.04; Cu(s) 3.35 -1.44 0.09; Cu(s) 2.06 -3.76 0.06"}, "run_times": ["a search for a fragment's poses with the learned potential PET-MAD (73 atoms): 627 s on 16 vCPUs (Intel Xeon).", "relaxations with a learned potential, and not DFT (73 atoms): 18 s on one shared H100.", "rev-vdW-DF2 relaxation of a slab, 6 runs (64 to 73 atoms): 33 to 243 s each on 16 vCPUs (AMD EPYC, Intel Xeon).", "rev-vdW-DF2 single point on a slab, with a search for lower electronic states, 3 runs (64 to 73 atoms): 61 to 580 s each on 16 vCPUs (AMD EPYC, Intel Xeon).", "r²SCAN+rVV10 single point on a slab, with a search for lower electronic states, 2 runs (64 to 73 atoms): 156 to 176 s each on 16 vCPUs (AMD EPYC).", "optB88-vdW single point on a slab, with a search for lower electronic states, 2 runs (64 to 73 atoms): 51 to 70 s each on 16 vCPUs (AMD EPYC).", "RPBE single point on a slab, with a search for lower electronic states, 2 runs (64 to 73 atoms): 42 to 75 s each on 16 vCPUs (AMD EPYC).", "rev-vdW-DF2 force constants of an adsorbate by finite differences in the DFT code, 2 runs (73 atoms): 549 to 567 s each on 16 vCPUs (Intel Xeon)."]}